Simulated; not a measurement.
{"formula": "Al3O3N", "space_group": "R-3m", "property": "electronic permittivity and Born charges", "method": {"name": "HSE06 perturbation theory, with the ions held, on the structure from r²SCAN", "program": "dft", "known_error": "In our tests of HSE06 on 19 crystals without moments, the electronic permittivity was typically 2% from the measured one, and at worst 35% too low."}, "notes": ["The indices and the reflectance, at normal incidence, hold well below the gap and above the vibrations, and the polarisability is by Clausius and Mossotti's relation. A single permittivity is a mean over directions, and the single index and the reflectance follow from the mean electronic permittivity. The principal indices are listed lowest first, and the birefringence is their spread.", "Tensors have x along a and y in the plane of a and b, and a Born tensor is that of the atom at its site's listed position, with a row for each direction of the field. An element's sites are numbered in the structure's order.", "The structure's stability wasn't tested in HSE06.", "The remaining notes are on the crystal's structure and ground state.", "The gap in r²SCAN is typically 20 to 30% too narrow, by our tests."], "structure": {"cell": {"a": 5.617, "c": 13.954}, "sites": [["Al", "3a", 0, 0, 0], ["Al", "6c", 0, 0, 0.3675], ["Al", "9d", 0.5, 0, 0.5], ["O", "18h", 0.1579, 0.8421, 0.0826], ["N", "6c", 0, 0, 0.2376]], "relaxed_in": "r²SCAN", "starting_structure": "a calculated one from the Materials Project"}, "values": {"electronic_permittivity": 3.35, "refractive_index": 1.83, "principal_refractive_indices": [1.826, 1.826, 1.84], "birefringence": 0.014, "reflectance_below_the_gap": 0.086, "electronic_polarisability_Å3_per_formula_unit": 6.67, "electronic_permittivity_tensor": [[3.33, 0, 0], [0, 3.33, 0], [0, 0, 3.38]], "born_charges_e": [{"site": "Al1", "mean": 2.97, "tensor": [[2.85, 0, 0], [0, 2.85, 0], [0, 0, 3.2]]}, {"site": "Al2", "mean": 2.89, "tensor": [[2.93, 0, 0], [0, 2.93, 0], [0, 0, 2.82]]}, {"site": "Al3", "mean": 2.86, "tensor": [[2.63, 0, 0], [0, 3.11, -0.1], [0, 0, 2.85]]}, {"site": "O", "mean": -2.11, "tensor": [[-2.19, 0.09, 0.25], [0.09, -2.09, -0.14], [0.24, -0.14, -2.06]]}, {"site": "N", "mean": -2.33, "tensor": [[-2.23, 0, 0], [0, -2.23, 0], [0, 0, -2.52]]}]}, "ground_state": {"method": "r²SCAN", "program": "dft", "energy_above_hull_meV_per_atom": 57, "magnetic_order": "none"}, "run_times": {"this_property": ["HSE06 single point (14 atoms, 3×3×3 k-mesh): 7 s on 16 vCPUs (AMD EPYC).", "HSE06 DFPT permittivity and Born charges with their ground state (14 atoms, 3×3×3 k-mesh, further k-points of its own for the field's response): 19 s on 16 vCPUs (AMD EPYC).", "Together these used 6.9 vCPU-minutes."]}}